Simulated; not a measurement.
{"formula": "BaFe2In9", "space_group": "P6/mmm", "property": "magnetic moments under pressure", "method": {"name": "r²SCAN, from cells of slightly less and more volume with the shape and atoms relaxed, at 0 K", "program": "dft", "known_error": "In our tests of r²SCAN on three strongly magnetic metals, the net moment's fall with pressure was within 12% of the measured one in two of them, but three times too small in YFe₂, and in 29 crystals whose d ln m/d ln V was 1 or more, another meta-GGA found no magnetic order in half, and typically differed by a factor of two in the rest."}, "notes": ["The remaining notes are on the crystal's structure and ground state.", "r²SCAN puts the magnetic metals Cr, Fe and Co too low in energy beside many of their compounds, so one that has been made can seem unstable, most of all where that element is among its competing phases.", "r²SCAN can give a metal moments that are too large, or that the real one lacks, and can choose the wrong order."], "values": {"log_moment_slope_with_log_volume": 1.52, "hydrostatic_bulk_modulus_GPa": 47.8}, "structure": {"cell": {"a": 8.917, "c": 4.264}, "sites": [["Ba", "1a", 0, 0, 0], ["Fe", "2c", "1/3", "2/3", 0], ["In", "3f", 0.5, 0, 0], ["In", "6m", 0.2075, 0.415, 0.5]], "relaxed_in": "r²SCAN", "starting_structure": "a calculated one from the Alexandria database"}, "ground_state": {"method": "r²SCAN", "program": "dft", "energy_above_hull_meV_per_atom": 95, "magnetic_order": "antiferromagnetic"}, "notes_on_the_results": {"notes": ["With 2% less and more volume (steps of 0.02 in ln V), and the shape and atoms relaxed, in the same magnetic order, the pressure changes by +1.01 and −0.91 GPa, which is a bulk modulus of 47.8 GPa. Each 1% of volume changes a by 0.29% and c by 0.42%.", "The integral of the spin density's size, which is 0.50 μB per atom, changes by −3.13% when squeezed and by +2.94% when stretched, so d ln m/d ln V is 1.52."]}, "run_times": {"this_property": ["r²SCAN relaxation in a fixed cell, 6 runs (24 atoms, 144 k-points, spin-polarised): from 50 s (3 steps) to 2.3 min (4 steps) on 16 vCPUs, summing to 9.6 min."]}}